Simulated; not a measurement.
{"formula": "Hf(SeO4)2", "space_group": "P-3m1", "property": "band gap under pressure", "method": {"name": "r²SCAN+rVV10, from cells of slightly less and more volume with the shape and atoms relaxed, at 0 K", "program": "dft", "known_error": "In our tests of r²SCAN on nine mostly stiff crystals without moments, the gap's dE/d ln V was on average 1.0 eV from the measured one and its dE/dP 7 meV per GPa, though a soft crystal's error per GPa can be many times that."}, "notes": ["Its molecules, chains or layers are only weakly bound to one another, so the modulus, and any slope per GPa, is rough.", "The slopes leave out spin–orbit coupling, which can change them.", "The remaining notes are on the crystal's structure and ground state.", "The gap in r²SCAN+rVV10 is typically 20 to 30% too narrow, by our tests."], "caution": "Some of these results are doubtful; see the notes after them.", "values": {"gap_slope_with_pressure_meV_per_GPa": -1.2, "gap_slope_with_log_volume_eV": 0.04, "least_direct_gap_slope_with_log_volume_eV": 0.3, "hydrostatic_bulk_modulus_GPa": 35.7}, "structure": {"cell": {"a": 5.508, "c": 6.041}, "sites": [["Hf", "1a", 0, 0, 0], ["Se", "2d", "1/3", "2/3", 0.3022], ["O", "2d", "1/3", "2/3", 0.5655], ["O", "6i", 0.1741, 0.8259, 0.1965]], "relaxed_in": "r²SCAN+rVV10", "starting_structure": "a calculated one from the Alexandria database"}, "ground_state": {"method": "r²SCAN+rVV10", "program": "dft", "energy_above_hull_meV_per_atom": 31, "band_gap_eV": 4.55, "band_gap_with_spin_orbit_eV": 4.54, "magnetic_order": "none"}, "notes_on_the_results": {"notes": ["With 2% less and more volume (steps of 0.02 in ln V), and the shape and atoms relaxed, the pressure changes by +0.75 and −0.68 GPa, which is a bulk modulus of 35.7 GPa. Each 1% of volume changes a by 0.05% and c by 0.90%.", "The r²SCAN+rVV10 gap changes by −4 meV when squeezed and by −2 meV when stretched, so dE/d ln V is 0.04 eV and dE/dP is −1.2 meV per GPa. The two sides differ, so that slope is rough.", "The least direct gap changes by −8 meV when squeezed and by +4 meV when stretched, so its dE/d ln V is 0.30 eV and its dE/dP is −8.4 meV per GPa. The two sides differ, so that slope is rough.", "A small strain leads to a lower energy, so the structure may be unstable, and these results are for it with its symmetry kept.", "A slope of under 1 eV in the volume is within the method's error, so even its sign is unsure."]}, "run_times": {"this_property": ["r²SCAN+rVV10 relaxation in a fixed cell, 5 runs (11 atoms, 288 k-points): from 7 s (1 step) to 11 s (5 steps) on 16 vCPUs (AMD EPYC), summing to 43 s.", "r²SCAN+rVV10 single point with band energies, 3 runs (11 atoms, 4×4×4 k-mesh, bands at 46 k-points): 9 to 12 s each on 4 vCPUs (Intel Xeon), summing to 33 s.", "Together these used 14 vCPU-minutes."]}}